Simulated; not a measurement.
{"formula": "C10H10Br2N2O3", "space_group": "P-1", "property": "spin–orbit splittings at the band edges", "method": {"name": "r²SCAN with spin–orbit coupling", "program": "dft", "known_error": "In our tests on 11 semiconductors with no atom heavier than tellurium, r²SCAN's split-off energies were typically 5% under the measured ones (in Carrier and Wei, arXiv:cond-mat/0403409), while its gaps are usually too narrow, and its spin splittings have had only one test against measurement (Sakano et al., arXiv:1205.3005)."}, "notes": ["The bands, and so the gap, were made self-consistent with spin–orbit coupling, with no atom moved.", "The crystal has an inversion, which with time reversal keeps every level twofold, so no band's spins are split.", "Coordinates of k are in the reciprocal axes of the conventional cell.", "The remaining notes are on the crystal's structure and ground state.", "In a crystal of molecules, the gap in r²SCAN+rVV10 was typically 35 to 45% narrower than by G₀W₀ in our tests."], "caution": "The crystal's structure or ground state is in some doubt; see the notes after the results.", "values": {"r²SCAN_gap_without_the_coupling_eV": 3.37, "r²SCAN_gap_with_the_coupling_eV": 3.37, "valence_top_at": "zone-boundary point k = (0.5, 0, −0.5)", "conduction_bottom_at": "Γ", "valence_spin_splitting_meV": 0, "valence_spin_splitting_coefficient_α_eV_Å": 0, "conduction_spin_splitting_meV": 0, "conduction_spin_splitting_coefficient_α_eV_Å": 0}, "structure": {"cell": {"a": 8.131, "b": 9.21, "c": 9.778, "alpha": 62.08, "beta": 82.56, "gamma": 64.19}, "sites": [["C", "2i", 0.0542, 0.1886, 0.2675], ["C", "2i", 0.1657, 0.7784, 0.8907], ["C", "2i", 0.1788, 0.6119, 0.4232], ["C", "2i", 0.2019, 0.8045, 0.0225], ["C", "2i", 0.2846, 0.4848, 0.2393], ["C", "2i", 0.3185, 0.6801, 0.3734], ["C", "2i", 0.3528, 0.6302, 0.1421], ["C", "2i", 0.3809, 0.758, 0.4336], ["C", "2i", 0.4657, 0.2561, 0.7732], ["C", "2i", 0.4831, 0.2011, 0.6599], ["H", "2i", -0.0228, 0.3302, 0.2423], ["H", "2i", -0.0153, 0.8946, 0.6233], ["H", "2i", 0.0647, 0.4756, 0.3867], ["H", "2i", 0.0772, 0.8457, 0.0784], ["H", "2i", 0.2016, 0.146, 0.2738], ["H", "2i", 0.2162, 0.4691, 0.1614], ["H", "2i", 0.2476, 0.9133, -0.0271], ["H", "2i", 0.3345, 0.7781, 0.5345], ["H", "2i", 0.4019, 0.3544, 0.3035], ["H", "2i", 0.47, 0.576, 0.0845], ["O", "2i", -0.0132, 0.8379, 0.8565], ["O", "2i", 0.0867, 0.6286, 0.5309], ["O", "2i", 0.2849, 0.7112, 0.822], ["N", "2i", 0.1542, 0.5355, 0.3436], ["N", "2i", 0.4141, 0.6704, 0.2485], ["Br", "2i", 0.3059, 0.242, 0.9278], ["Br", "2i", 0.3502, 0.0878, 0.6423]], "relaxed_in": "r²SCAN+rVV10", "starting_structure": "a measured one from the Crystallography Open Database"}, "ground_state": {"method": "r²SCAN+rVV10", "program": "dft", "energy_above_hull_meV_per_atom": 294, "magnetic_order": "none"}, "notes_on_the_results": {"notes": ["Without the coupling, neither edge is a threefold level that lies clear of the other bands, so no split-off energy is given.", "The remaining notes are on the crystal's structure and ground state.", "The crystal's relaxation moved far from the starting structure.", "Its volume ends 8% smaller than in the measured structure from which it began. The calculation leaves out thermal and zero-point expansion."]}, "run_times": {"this_property": ["r²SCAN single point, 2 runs (54 atoms): 12 s (3×3×3 k-mesh) and 17 s (80 k-points) on 16 vCPUs (Intel Xeon).", "r²SCAN single point with band energies, 3 runs (54 atoms, 3×3×3 k-mesh): from 15 s (bands at 15 k-points) to 34 s (bands at 97 k-points) on 16 vCPUs (Intel Xeon), summing to 67 s.", "r²SCAN+SOC single point with band energies (54 atoms, 3×3×3 k-mesh, with a search for the band edges over many further k-points): 36 s on 16 vCPUs (Intel Xeon).", "Together these used 35 vCPU-minutes."]}}